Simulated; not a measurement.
{"formula": "Cd3O2(SO4)", "space_group": "P-1", "property": "orbital make-up of the electronic states", "method": {"name": "r²SCAN, with Löwdin's projections of the states", "program": "our DFT code", "known_error": "In our tests on 61 crystals, our DFT code and VASP agreed within 0.05 eV on a centre and 1 point on a share nine times in ten, but another choice of orbitals often changes a share by 10 to 60% of itself, and typically moves a centre by 0.1 eV, or by 0.3 for an early metal's d and 0.7 for a metal's p."}, "notes": ["Our DFT code projects the states on free atoms' orbitals, made orthogonal by Löwdin's method, and our own script averages over energy, so counts and shares are approximate.", "A shell's centre is the mean energy of the middle 80% of its filled states, over all its element's atoms, and its marks are the means around their 10% and 90% points. Its count includes its share of the bonds, so a formally empty shell has one too.", "What a shell has below the lowest energy that is counted, as in the 2s bands of N, O and F, is left out, so its count can be short.", "In our tests against measurement (in arXiv:1505.05245 and arXiv:2007.11150), r²SCAN put the d states of Zn and Cd 1.6 to 3.2 eV too high.", "Energies are from the valence-band top, and states are counted down to −12 eV, or −17 for Cd 4d. A shell may have gaps between its marks, so its centre is a mean and needn't be a level. Weight in a distant band can pull a mark far out, and the centre too.", "The shares of the highest filled and the lowest empty state are means over any states that are degenerate with them. Those within 0.3 eV can differ, since a flatter band nearby can outweigh that state.", "The remaining notes are on the crystal's structure and ground state.", "The gap of an oxide of Zn, Cd, In or tetravalent Sn in r²SCAN is often half the real one."], "caution": "Some of these results are doubtful; see the notes after them.", "values": {"filled_shells": {"Cd 4d": {"electrons_per_atom": 9.9, "centre_eV": -6.35, "lower_mark_eV": -7.1, "upper_mark_eV": -4.9}, "S 3p": {"electrons_per_atom": 1.2, "centre_eV": -7.02, "lower_mark_eV": -8.0, "upper_mark_eV": -4.4}, "O 2p": {"electrons_per_atom": 5.1, "centre_eV": -3.1, "lower_mark_eV": -7.4, "upper_mark_eV": -0.8}}, "shares_within_0.3_eV_of_the_valence_band_top_percent": {"O 2p": 82, "Cd 4d": 12, "the rest": 6}, "shares_within_0.3_eV_of_the_conduction_band_bottom_percent": {"O 2p": 4, "Cd 4d": 1, "the rest": 95}, "shares_of_the_highest_filled_state_percent": {"O 2p": 82, "Cd 4d": 13, "the rest": 6}, "shares_of_the_lowest_empty_state_percent": {"O 2p": 1, "Cd 4d": 1, "the rest": 98}}, "structure": {"cell": {"a": 6.984, "b": 6.954, "c": 6.889, "alpha": 61.36, "beta": 90.02, "gamma": 75.17}, "sites": [["Cd", "2i", 0.1542, 0.0429, 0.1408], ["Cd", "2i", 0.2714, 0.5002, 0.1608], ["Cd", "2i", 0.3184, 0.9915, 0.6563], ["S", "2i", 0.2147, 0.5336, 0.6615], ["O", "2i", 0.0963, 0.7672, 0.4915], ["O", "2i", 0.0836, 0.4257, 0.8245], ["O", "2i", 0.1807, 0.865, 0.9506], ["O", "2i", 0.343, 0.136, 0.3023], ["O", "2i", 0.2993, 0.393, 0.5578], ["O", "2i", 0.3795, 0.5479, 0.7869]], "relaxed_in": "r²SCAN", "starting_structure": "a calculated one from the Open Quantum Materials Database"}, "ground_state": {"method": "r²SCAN", "program": "our DFT code", "energy_above_hull_meV_per_atom": 0, "magnetic_order": "none"}, "notes_on_the_results": {"notes": ["The rest of the states lies in shells that aren't named, such as most elements' outer s, or in no orbital, as between the atoms. At the conduction-band bottom it is so large that the named shells are a poor description. Most metals' empty p shells aren't projected on, so their neighbours' counts and shares take in part of that weight.", "The remaining notes are on the crystal's structure and ground state.", "The crystal's relaxation moved far from the starting structure."]}, "run_times": {"this_property": ["Our DFT code, r²SCAN single point with density of states (20 atoms, 100 k-points, 900-point k-mesh for the density of states): 1.8 min on 16 vCPUs (Intel Xeon)."]}}